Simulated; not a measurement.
{"formula": "Mn2PdN", "space_group": "R-3m", "property": "Bader charges", "method": {"name": "r²SCAN, with Bader's analysis of the density", "program": "our DFT code", "known_error": "In our tests on over 100 crystals, our DFT code's and VASP's mean charges of an element differed by 0.01 e in the median, and by about 0.3 e at most, in perchlorates, where our DFT code's match a calculation with all the electrons."}, "notes": ["A Bader charge is not an oxidation state: in a salt it's usually smaller, and in an alloy it also counts how the atoms share the space.", "Our own script averages the atoms' charges, and gives any maximum of the density on a bond between two like atoms of a non-metal or metalloid to those atoms.", "Electrons between the atoms, as in an electride, count as an atom's unless the density has a maximum there.", "The remaining notes are on the crystal's structure and ground state.", "A non-collinear magnetic order, of which none was calculated, may be lower.", "r²SCAN can give a metal moments that are too large, or that the real one lacks, and can choose the wrong order.", "r²SCAN's large moments on Mn made several metals' volumes over 5% too large in our tests."], "caution": "The crystal's structure or ground state is in some doubt; see the notes after the results.", "values": {"mean_charges_e": {"Mn": 1.12, "Pd": -0.65, "N": -1.6}, "mean_basin_volumes_Å3": {"Mn": 9.9, "Pd": 18.6, "N": 10.4}}, "structure": {"cell": {"a": 2.925, "c": 19.773}, "sites": [["Mn", "6c", 0, 0, 0.2257], ["Pd", "3a", 0, 0, 0], ["N", "3b", 0, 0, 0.5]], "relaxed_in": "r²SCAN", "starting_structure": "a calculated one from the Alexandria database"}, "ground_state": {"method": "r²SCAN", "program": "our DFT code", "energy_above_hull_meV_per_atom": 71, "magnetic_order": "antiferromagnetic"}, "notes_on_the_results": {"notes": ["The remaining notes are on the crystal's structure and ground state.", "In its magnetic order, a distortion strains the crystal by up to 0.9% and shifts atoms by up to 0.05 Å, which is averaged out in the structure that is given."]}, "run_times": {"this_property": ["Our DFT code, r²SCAN single point with Bader charges (16 atoms, 1,568 k-points, spin-polarised): 5.6 min on 16 vCPUs (Intel Xeon)."]}}